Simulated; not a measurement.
{"formula": "LiHf2Al9", "space_group": "P4/mmm", "property": "relaxed structure and formation energy", "method": {"name": "r²SCAN", "program": "dft", "known_error": "On alloys and other crystals with few anions or none in our tests, it missed measured formation enthalpies by 0.05 eV per atom and volumes by 1.5% on average. Its competing phases and elements may have used any of our builds. Put on one zero, their energies agreed within 0.13 meV per atom in nine of ten, but about one magnetic run in fifty ended in another state."}, "notes": ["A learned potential took the relaxation's first steps, and DFT finished it. No distortion of lower symmetry was looked for, except any that an order of spins or orbitals brings, so the crystal may be unstable against one.", "The values with spin–orbit coupling rest on a further run, with no atom moved. All the others leave it out.", "The hull is built from a list of measured and predicted phases of these elements, in the same method. Most of those were relaxed by a learned potential and then loosely by DFT, which in a few left the potential's cell as it was.", "In our tests the cohesive energies of 22 transition metals missed by 0.4 eV per atom on average, and a compound carries its elements' errors in proportion.", "The states at the Fermi level are averaged over about 0.1 eV.", "A label such as Al1 counts that element's sites, in the structure's order.", "The formation energy is relative to bcc Li, hcp Hf and fcc Al.", "Our list of phases has no other structure of this formula, so none was compared."], "structure": {"cell": {"a": 4.039, "c": 12.123}, "sites": [["Li", "1a", 0, 0, 0], ["Hf", "2g", 0, 0, 0.3329], ["Al", "1c", 0.5, 0.5, 0], ["Al", "2e", 0, 0.5, 0.5], ["Al", "2h", 0.5, 0.5, 0.3308], ["Al", "4i", 0, 0.5, 0.1603]], "relaxed_in": "r²SCAN", "before_relaxation": {"source": "a calculated one from the Alexandria database", "space_group": "P4/mmm", "cell": {"a": 4.07, "c": 12.203}, "sites": [["Li", "1a", 0, 0, 0], ["Hf", "2g", 0, 0, 0.3326], ["Al", "1c", 0.5, 0.5, 0], ["Al", "2e", 0, 0.5, 0.5], ["Al", "2h", 0.5, 0.5, 0.3323], ["Al", "4i", 0, 0.5, 0.1605]]}}, "values": {"formation_energy_eV_per_atom": -0.307, "energy_above_hull_meV_per_atom": 18, "cohesive_energy_eV_per_atom": 4.19, "band_gap_eV": 0.0, "states_at_fermi_level_per_eV_per_atom": 0.38, "unenhanced_sommerfeld_coefficient_mJ_per_K2_per_mol_of_atoms": 0.9, "density_g_per_cm3": 5.09, "volume_Å3_per_atom": 16.48, "magnetic_order": "none", "formation_energy_with_spin_orbit_eV_per_atom": -0.306, "band_gap_with_spin_orbit_eV": 0.0, "states_at_fermi_level_with_spin_orbit_per_eV_per_atom": 0.38, "dimensions_of_bonding": 3, "is_polar": false, "nearest_neighbours_Å": {"Al–Al": 2.8, "Li–Al": 2.8, "Hf–Al": 2.86}, "neighbours": {"Li": "12 Al (8 at 2.80 and 4 at 2.86 Å) [cuboctahedron]", "Hf": "12 Al (8 at 2.86 and 4 at 2.91 Å) [cuboctahedron]", "Al1": "8 Al at 2.80 Å and 4 Li at 2.86 Å [cuboctahedron]", "Al2": "8 Al (4 at 2.86 and 4 at 2.88 Å) and 4 Hf at 2.86 Å [cuboctahedron]", "Al3": "4 Hf at 2.86 Å and 8 Al (4 at 2.88 and 4 at 2.89 Å) [cuboctahedron]", "Al4": "2 Li at 2.80 Å, 8 Al (2 at 2.80, 4 at 2.86 and 2 at 2.89 Å) and 2 Hf at 2.91 Å [cuboctahedron]"}, "lowest_mixture_of_other_formulas": [{"formula": "HfAl3", "space_group": "I4/mmm", "share_of_atoms": 0.667, "formation_energy_eV_per_atom": -0.439, "structure_is_from": "the Materials Project"}, {"formula": "LiAl", "space_group": "Fd-3m", "share_of_atoms": 0.167, "formation_energy_eV_per_atom": -0.193, "structure_is_from": "the Materials Project"}, {"formula": "Al", "share_of_atoms": 0.167}], "energy_above_that_mixture_meV_per_atom": 18}, "notes_on_the_results": {"notes": ["The relaxed crystal is itself among the listed phases, one from Alexandria.", "No lower state came from starting with parallel or opposed spins."]}, "run_times": {"relaxation_and_ground_state": ["The learned potential PET-MAD, first guess at the structure, which DFT may not use (12 atoms): 20 s on 4 vCPUs (AMD EPYC).", "r²SCAN single point, 6 runs (12 atoms): from 9 s (144 k-points, light settings) to 20 s (144 k-points, spin-polarised, light settings) on 4 vCPUs (Intel Xeon), summing to 89 s.", "r²SCAN single point, 4 runs (24 atoms, 72 k-points, spin-polarised, light settings): 9 to 13 s each on 16 vCPUs (Intel Xeon), summing to 42 s.", "r²SCAN relaxation, 2 runs (12 atoms): 14 s (243 k-points, 5 steps) and 14 s (432 k-points, 3 steps) on 16 vCPUs (Intel Xeon).", "r²SCAN single point with band energies (12 atoms, 256 k-points, bands at 115 k-points): 8 s on 16 vCPUs (Intel Xeon).", "r²SCAN single point with density of states (12 atoms, 147 k-points, 1,176-point k-mesh for the density of states): 6 s on 16 vCPUs (Intel Xeon).", "r²SCAN+SOC single point with density of states (12 atoms, 147 k-points, 1,176-point k-mesh for the density of states): 35 s on 16 vCPUs (Intel Xeon).", "Together these used 39 vCPU-minutes."]}}